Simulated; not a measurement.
{"formula": "YAu3Al3", "space_group": "P2_1/m", "property": "Mössbauer parameters", "of": {"nucleus": "197Au"}, "method": {"name": "r²SCAN", "program": "dft", "known_error": "Those of linear gold(I) were 11 to 38% too small, and those of square-planar gold(III) up to 1.9 mm/s off, most of all where the measured one is near zero."}, "notes": ["Spin–orbit coupling is left out, which can move the gradients at and beside Au. In our tests it moved some heavy elements' by next to nothing, and Bi's in Bi₂Se₃ by over half.", "The line was fitted to shifts from −1.47 to +2.45 mm/s, so one outside that range may be further off."], "caution": "Some of these results are doubtful; see the notes after them.", "values": {"sites": {"Au1": {"isomer_shift_mm_per_s": null, "quadrupole_splitting_mm_per_s": -2.64, "Vzz_1e21_V_per_m2": -22.9, "asymmetry": 0.74, "Vzz_axis": "at 36° to its shortest bond (to Al)"}, "Au2": {"isomer_shift_mm_per_s": null, "quadrupole_splitting_mm_per_s": 1.51, "Vzz_1e21_V_per_m2": 13.9, "asymmetry": 0.38, "Vzz_axis": "at 80° to its shortest bond (to Al)"}, "Au3": {"isomer_shift_mm_per_s": null, "quadrupole_splitting_mm_per_s": 0.65, "Vzz_1e21_V_per_m2": 5.95, "asymmetry": 0.43, "Vzz_axis": "at 51° to its shortest bond (to Al)"}}}, "structure": {"cell": {"a": 7.007, "b": 4.402, "c": 8.881, "beta": 107.03}, "sites": [["Y", "2e", 0.1547, 0.25, 0.299], ["Au", "2e", 0.0933, 0.25, 0.6362], ["Au", "2e", 0.6743, 0.25, 0.437], ["Au", "2e", 0.7305, 0.25, 0.9423], ["Al", "2e", 0.1003, 0.25, 0.9255], ["Al", "2e", 0.4893, 0.25, 0.6589], ["Al", "2e", 0.5051, 0.25, 0.1241]], "relaxed_in": "r²SCAN", "starting_structure": "a calculated one from the Alexandria database"}, "ground_state": {"method": "r²SCAN", "program": "dft", "energy_above_hull_meV_per_atom": 45, "magnetic_order": "none"}, "notes_on_the_results": {"notes": ["The parameters are for atoms at rest. Velocities are for the γ ray of 77.3 keV. The splitting has the sign of eQVzz, for the ground level's tabulated quadrupole moment Q of +547 mb (Stone, IAEA, INDC(NDS)-0833, 2021). A site's number counts its element's sites in the structure's order.", "At Au1 the isomer shift comes out as +4.24 mm/s.", "At Au2 the isomer shift comes out as +4.28 mm/s.", "At Au3 the isomer shift comes out as +4.88 mm/s.", "At Au3, a coarser mesh of k-points changes the quadrupole splitting by 0.05 mm/s.", "By Löwdin's projections in the DFT code, Au1's d orbitals hold 9.63 electrons, and dxy + dx²−y² − (dxz + dyz)/2 − dz² is +0.05, with z along the axis of Vzz; Au2's d orbitals hold 9.59 electrons, and dxy + dx²−y² − (dxz + dyz)/2 − dz² is −0.05, with z along the axis of Vzz; Au3's d orbitals hold 9.51 electrons, and dxy + dx²−y² − (dxz + dyz)/2 − dz² is −0.03, with z along the axis of Vzz. These counts move charge from anions to cations, so they compare only between sites with like neighbours, and to about 0.03 electron. A positive imbalance makes Vzz more positive, but uneven p orbitals, which aren't counted, often outweigh it.", "The isomer shift is against a source in Pt, from the density at the nucleus by a straight line that is fitted to the measured shifts of 12 sites. It misses those by nearly a fifth of their range, so the shift isn't given as a value."]}, "run_times": {"this_property": ["r²SCAN single point with electric field gradients (14 atoms, 700 k-points): 3.9 min on 4 vCPUs (Intel Xeon).", "r²SCAN single point with electric field gradients on a coarser k-mesh as a check (14 atoms, 336 k-points): 46 s on 4 vCPUs (Intel Xeon).", "r²SCAN single point (14 atoms, 336 k-points): 15 s on 16 vCPUs (AMD EPYC).", "Together these used 23 vCPU-minutes."]}}